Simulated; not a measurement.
{"formula": "AgHgBr3", "space_group": "Cmc2_1", "property": "electric field gradients and quadrupole couplings", "method": {"name": "r²SCAN+rVV10", "program": "dft", "known_error": "These runs use's own PAW data, which differ from the ground state's."}, "notes": ["The gradients are for atoms at rest. Vzz is the tensor's principal value of largest size. A coupling is the size of eQVzz/h, for the isotope's tabulated quadrupole moment Q (Stone, IAEA, INDC(NDS)-0833, 2021). A site's number counts its element's sites in the structure's order.", "Spin–orbit coupling is left out, which can move the gradients at and beside Hg. In our tests it moved some heavy elements' by next to nothing, and Bi's in Bi₂Se₃ by over half.", "We haven't compared a gradient at Hg with measurement, so the known error doesn't cover it.", "The remaining notes are on the crystal's structure and ground state.", "r²SCAN+rVV10 puts Cu's and Ag's filled d levels too high, so such a compound's gap is typically 1 to 2 eV too narrow, and can close."], "caution": "The crystal's structure or ground state is in some doubt; see the notes after the results.", "values": {"sites": {"Ag": {"Vzz_1e21_V_per_m2": -2.24, "asymmetry": 0.65}, "Hg": {"Vzz_1e21_V_per_m2": -23.5, "asymmetry": 0.21, "Vzz_axis": "towards a neighbouring Br", "isotope": "201Hg", "quadrupole_coupling_size_MHz": 219, "highest_NQR_line_MHz": 111}, "Br1": {"Vzz_1e21_V_per_m2": -13.7, "asymmetry": 0.72, "isotope": "79Br", "quadrupole_coupling_size_MHz": 102, "highest_NQR_line_MHz": 55.4}, "Br2": {"Vzz_1e21_V_per_m2": 24.6, "asymmetry": 0.47, "isotope": "79Br", "quadrupole_coupling_size_MHz": 183, "highest_NQR_line_MHz": 94.9}, "Br3": {"Vzz_1e21_V_per_m2": 36.6, "asymmetry": 0.2, "isotope": "79Br", "quadrupole_coupling_size_MHz": 273, "highest_NQR_line_MHz": 137}}}, "structure": {"cell": {"a": 4.252, "b": 19.818, "c": 6.909}, "sites": [["Ag", "4a", 0, 0.1624, 0], ["Hg", "4a", 0, 0.3701, -0.0358], ["Br", "4a", 0, 0.0647, 0.2932], ["Br", "4a", 0, 0.2665, 0.7268], ["Br", "4a", 0, 0.4056, 0.3169]], "relaxed_in": "r²SCAN+rVV10", "starting_structure": "a calculated one from the Alexandria database"}, "ground_state": {"method": "r²SCAN+rVV10", "program": "dft", "energy_above_hull_meV_per_atom": 31, "magnetic_order": "none"}, "notes_on_the_results": {"notes": ["The remaining notes are on the crystal's structure and ground state.", "The crystal's relaxation moved far from the starting structure."]}, "run_times": {"this_property": ["r²SCAN+rVV10 single point with electric field gradients (10 atoms, 162 k-points): 47 s on 4 vCPUs (Intel Xeon)."]}}